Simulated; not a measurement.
{"formula": "TlI", "space_group": "Pm-3m", "property": "Bader charges", "method": {"name": "r²SCAN+rVV10, with Bader's analysis of the density", "program": "our DFT code", "known_error": "In our tests on over 100 crystals, our DFT code's and VASP's mean charges of an element differed by 0.01 e in the median, and by about 0.3 e at most, in perchlorates, where our DFT code's match a calculation with all the electrons."}, "notes": ["A Bader charge is not an oxidation state: in a salt it's usually smaller, and in an alloy it also counts how the atoms share the space.", "Our own script averages the atoms' charges, and gives any maximum of the density on a bond between two like atoms of a non-metal or metalloid to those atoms.", "The values leave out spin–orbit coupling.", "The remaining notes are on the crystal's structure and ground state.", "A real form can lie above another if it is made at high pressure or temperature. DFT can also misrank two forms, as r²SCAN puts rutile above anatase, and hcp Co above bcc.", "Without spin–orbit coupling, the gap in r²SCAN+rVV10 of a halide of Tl or Pb is typically about 10% too narrow.", "With spin–orbit coupling a gap in r²SCAN+rVV10 is usually too narrow, so it needn't be nearer the real one than the gap without."], "structure": {"cell": {"a": 4.186}, "sites": [["Tl", "1a", 0, 0, 0], ["I", "1b", 0.5, 0.5, 0.5]], "relaxed_in": "r²SCAN+rVV10", "starting_structure": "a calculated one from the Materials Project"}, "values": {"mean_charges_e": {"Tl": 0.61, "I": -0.61}, "mean_basin_volumes_Å3": {"Tl": 30.9, "I": 42.4}}, "ground_state": {"method": "r²SCAN+rVV10", "program": "our DFT code", "energy_above_hull_meV_per_atom": 9, "magnetic_order": "none"}, "notes_on_the_results": {"notes": ["The remaining notes are on the crystal's structure and ground state.", "The crystal lies 9 meV per atom above another structure of this formula, a measured one (COD 9008981) in space group Cmcm."]}, "run_times": {"this_property": ["Our DFT code, r²SCAN+rVV10 single point with Bader charges (2 atoms, 500 k-points): 4 s on 4 vCPUs (AMD EPYC)."]}}